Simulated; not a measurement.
{"formula": "RhIn", "space_group": "Pm-3m", "property": "Raman spectrum", "method": {"name": "harmonic modes at Γ, from force constants by perturbation theory in r²SCAN", "program": "The DFT code, with our own scripts for the modes and their symmetries", "known_error": "In our tests on 8 metals, half of 23 measured Raman lines were met within 2.1%, but three were 13 to 15% off."}, "notes": ["The k-points can move a metal's low modes far: in our tests a denser mesh raised one by half in one metal, and made a large imaginary one real in another."], "structure": {"cell": {"a": 3.204}, "sites": [["Rh", "1a", 0, 0, 0], ["In", "1b", 0.5, 0.5, 0.5]], "relaxed_in": "r²SCAN", "starting_structure": "a measured one from the Crystallography Open Database"}, "values": {"lines_allowed_by_symmetry": 0, "strongest_line_cm-1": null, "strongest_line_percent_of_area": null, "strongest_line_efficiency_1e-9_per_cm_per_sr": 0, "total_efficiency_1e-9_per_cm_per_sr": 0, "lines": [], "optical_modes_by_where_symmetry_allows_them": {"infrared": "T1u"}}, "ground_state": {"method": "r²SCAN", "program": "dft", "energy_above_hull_meV_per_atom": 0, "magnetic_order": "none"}, "notes_on_the_results": {"notes": ["There is no first-order Raman line. Weaker scattering by pairs of phonons isn't calculated.", "A separate calculation of its harmonic spectrum, by frozen waves, found no imaginary mode at its own wavevectors."]}, "run_times": {"this_property": ["r²SCAN DFPT Γ-point phonons with their ground state (2 atoms, 6,912 k-points): 16 s on 16 vCPUs (AMD EPYC)."]}}